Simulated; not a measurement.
{"step": "HCO* → CO* + H*", "face": "HfSi(210)", "about": "Part of a network of reactions for the thermal atomic layer deposition of HfSi on itself. The slab was cut from the crystal at rev-vdW-DF2's lattice (a = 6.878, b = 3.778, c = 5.234 Å), and is 6.0 Å thick, with its lowest 42% of atoms held and Si outermost. In rev-vdW-DF2 it had the lowest surface energy of 39 endings of 9 low-index faces that aren't polar, each in its smallest cell, at chemical potentials midway between those of the film's equilibria with its two neighbouring solids. In rev-vdW-DF2's tests of this slab with Cl, CO and an adatom, a finer k-mesh than the energies' moved an energy of adsorption by up to 0.004 eV (0.2%), a wider cell (where the site was the same) by 0.009 eV (0.5%), and more held layers by 0.07 eV (4.1%), where the percentages are of those energies' mean size.", "method": "Plane-wave PAW DFT in our DFT code. rev-vdW-DF2 made the structures and vibrations, from starts that learned potentials proposed, and r²SCAN+rVV10, optB88-vdW and RPBE are single points on those structures. optB88-vdW is close kin to rev-vdW-DF2, so their agreement shows little, and RPBE has no dispersion, so it binds large fragments too weakly. A star marks what is adsorbed. Each fragment is alone in its cell on a clean face, where a film that grows is crowded and rough. Energies are electronic, with no zero-point energy unless they say so. The slab is Hf24Si24, with its lowest 20 atoms held, in a cell of 1.07 nm² by 22.5 Å, with a dipole correction. Its k-mesh is 2×2 shifted for structures and 3×3 for energies, which are extrapolated from a Gaussian smearing of 0.2 eV. Each energy had a search for lower electronic states. rev-vdW-DF2's also tested for a magnet, and the other methods have spin only where it found one. Wavenumbers are with the slab held still, so by the reduced mass the stretch of a bond to one of its atoms is too low, by up to about half where that atom is much the lighter. Reactants and products are each at their lowest found, and apart, from runs that aren't among those timed here. Atoms count as bonded within 1.22 times the sum of their covalent radii plus 0.1 Å, and hollows of different stacking aren't told apart.", "search": "The learned potential PET-MAD began 18 scans and 40 guesses with the bonds half made, and refined the lowest, which it also tried at 24 other places. Another learned potential climbed from 32 copies of the lowest tops. DFT tried 3 of the lowest paths, and a lower one may exist. Moves between sites and conformers are taken to be faster than the step. One calculator jumped between all these structures, which is the likely cause of any warning on its trajectory's energy.", "known_errors": ["Against 15 barriers of small molecules on Ru, Rh, Ir and NiAl, derived from measurements (three are those of functionals that match molecular beams, one of them RPBE), the mean absolute error was 0.41 eV (46% of the mean size) in rev-vdW-DF2, 0.50 (55%) in r²SCAN+rVV10, 0.35 (39%) in optB88-vdW and 0.16 (18%) in RPBE. On average rev-vdW-DF2 put the 7 from the gas 0.56 eV (77%) too low, the 5 splittings on the surface 0.29 eV (31%) too low and the 3 recombinations 0.28 eV (22%) too high. In rev-vdW-DF2, 29 differences between them of over 0.2 eV (0.87 on average) were 58% off, and 86% had the right sign. So rev-vdW-DF2 missed our pass mark (0.2 eV and 25%, with differences under 50% off and 85% right in sign). RPBE met it. Trends between faces are barely tested. No measured case had a halogen, a precursor or a large ligand, or was on Mo or a silicide.", "A random 162 steps were searched again on PET-MAD alone, about three times as hard and from another seed. In rev-vdW-DF2 its top was over 0.1 eV lower (about 14% of a typical barrier) in 24, and that much higher in 11. Only 10 of the lower ones were converged saddles that lead to the products, and those were at most 0.5 eV lower.", "As a test of the program alone, VASP made r²SCAN+rVV10 single points on the same structures for 1099 steps of smaller fragments without spin. Its barriers differed from our DFT code's by a mean 0.004 eV (0.6% of their mean size), and by at most 0.03."], "outcome": "The top is a saddle that was converged on DFT's forces, with a negative curvature along its mode. DFT relaxations from its two sides gave the structures before and after it. Those could stop at 0.05 eV/Å, so either may be a shelf and no true minimum.", "top_above_the_reactants_eV": {"rev-vdW-DF2": 0.62, "r²SCAN+rVV10": 0.68, "optB88-vdW": 0.67, "RPBE": 0.64, "range": "0.06 eV, 9% of their mean size (0.06 eV without RPBE)"}, "reaction_energy_eV": {"rev-vdW-DF2": 0.21, "r²SCAN+rVV10": 0.24, "optB88-vdW": 0.22, "RPBE": 0.24, "range": "0.03 eV, 13% of their mean size (0.03 eV without RPBE)", "signs": "agree"}, "rates": {"about": "By transition-state theory, at kT/h over the highest in free energy of the top and the two sides, with no tunnelling, diffusion or count of equivalent paths. Where two fragments meet, a constant is per site, and is to be multiplied by both coverages. The adsorbate's atoms vibrate harmonically on a rigid slab, with imaginary modes and those under 50 cm⁻¹ raised to that, which understates the entropy of what is loosely bound.", "°C": [200, 300, 400], "forward": {"rev-vdW-DF2_zero_point_change_to_the_top_eV": -0.13, "rev-vdW-DF2_prefactor_over_the_top_at_300_°C_per_s": "1.8e+13", "log10_rate_constant_per_s": {"rev-vdW-DF2": [7.9, 8.9, 9.6], "r²SCAN+rVV10": [7.3, 8.4, 9.2], "optB88-vdW": [7.4, 8.5, 9.3], "RPBE": [7.7, 8.7, 9.5], "range": [0.6, 0.5, 0.4], "range_without_RPBE": [0.6, 0.5, 0.4]}}, "backward": {"rev-vdW-DF2_zero_point_change_to_the_top_eV": -0.03, "rev-vdW-DF2_prefactor_over_the_top_at_300_°C_per_s": "7.7e+12", "log10_rate_constant_per_s": {"rev-vdW-DF2": [8.8, 9.6, 10.1], "r²SCAN+rVV10": [8.6, 9.4, 9.9], "optB88-vdW": [8.4, 9.3, 9.8], "RPBE": [8.9, 9.6, 10.2], "range": [0.5, 0.3, 0.4], "range_without_RPBE": [0.4, 0.3, 0.3]}}}, "in_rev-vdW-DF2": {"apart": {"HCO*": "C to 2 Hf and 1 Si; O to 1 Hf", "CO*": "C to 2 Hf; O to 1 Hf", "H*": "H to 2 Hf"}, "along_the_path": {"before": {"eV_against_the_top_on_the_structures_mesh": -0.65, "parting_C1–H2_Å": 1.12, "bonded": "C to 2 Hf and 1 Si; O to 1 Hf"}, "top": {"eV_against_the_top_on_the_structures_mesh": 0.0, "parting_C1–H2_Å": 1.5, "bonded": "C to 2 Hf; H to 1 Hf; O to 1 Hf"}, "after": {"eV_against_the_top_on_the_structures_mesh": -0.36, "parting_C1–H2_Å": 2.48, "bonded": "C to 2 Hf; H to 2 Hf; O to 1 Hf"}}, "at_the_top": {"bonds_to_the_slab_Å": {"C1–Hf(s)": [2.11, 2.35], "H2–Hf(s)": [1.97], "O3–Hf(s)": [2.33]}, "own_bonds_Å": {"C1–O3": 1.24}, "bader_charge_e": -1.09, "bader_charges_e": {"C1": 0.26, "H2": -0.2, "O3": -1.15}, "work_function_eV": {"clean": 4.4, "with_it": 4.63}, "d_band_centre_of_the_bonded_atoms_when_clean_eV": 1.42, "largest_move_of_a_slab_atom_Å": 0.27, "wavenumbers_cm-1": "838i 123 206 384 405 501 639 1427 1532", "structure_Å": "C1 0.00 0.00 0.95; H2 0.59 -1.38 0.83; O3 -0.93 0.22 1.72; Hf(s) 1.23 -0.35 -0.73; Hf(s) -1.71 1.00 -0.32"}}, "run_times": ["a search for a fragment's poses with the learned potential PET-MAD (51 atoms): 118 s on 16 vCPUs (AMD EPYC).", "a search for a step's saddles with the learned potential PET-MAD (51 atoms): 206 s on 16 vCPUs (Intel Xeon).", "rev-vdW-DF2 search for a saddle and its ends in our DFT code, with the learned potential PET-MAD choosing the steps (51 atoms): 976 s on 16 vCPUs (Intel Xeon).", "rev-vdW-DF2 relaxation of a slab in our DFT code (48 atoms): 69 s on 16 vCPUs (Intel Xeon).", "rev-vdW-DF2 single point on a slab in our DFT code, with a search for lower electronic states, 3 runs (48 to 51 atoms): 25 to 330 s each on 16 vCPUs (Intel Xeon).", "r²SCAN+rVV10 single point on a slab in our DFT code, with a search for lower electronic states, 2 runs (48 to 51 atoms): 90 to 191 s each on 16 vCPUs (AMD EPYC, Intel Xeon).", "optB88-vdW single point on a slab in our DFT code, with a search for lower electronic states, 2 runs (48 to 51 atoms): 50 to 64 s each on 16 vCPUs (AMD EPYC).", "RPBE single point on a slab in our DFT code, with a search for lower electronic states, 2 runs (48 to 51 atoms): 24 to 30 s each on 16 vCPUs (AMD EPYC).", "searches for saddles and their ends with a learned potential, and not DFT (51 atoms): 18 s on one shared H100.", "rev-vdW-DF2 force constants of an adsorbate by finite differences in our DFT code (51 atoms): 247 s on 16 vCPUs (Intel Xeon)."]}